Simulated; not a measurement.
{"formula": "CaPdUSe3", "space_group": "P2_1/m", "property": "orbital make-up of the electronic states", "method": {"name": "r²SCAN, with Löwdin's projections of the states", "program": "our DFT code", "known_error": "In our tests on 61 crystals, our DFT code and VASP agreed within 0.05 eV on a centre and 1 point on a share nine times in ten, but another choice of orbitals often changes a share by 10 to 60% of itself, and typically moves a centre by 0.1 eV, or by 0.3 for an early metal's d and 0.7 for a metal's p."}, "notes": ["Our DFT code projects the states on free atoms' orbitals, made orthogonal by Löwdin's method, and our own script averages over energy, so counts and shares are approximate.", "A shell's centre is the mean energy of the middle 80% of its filled states, over all its element's atoms, and its marks are the means around their 10% and 90% points. Its count includes its share of the bonds, so a formally empty shell has one too.", "Energies are from the Fermi level, and states are counted down to −12 eV, or −17 for U 6d and Se 4p. A shell may have gaps between its marks, so its centre is a mean and needn't be a level. Weight in a distant band can pull a mark far out, and the centre too.", "In reality the 5f states of U are much changed by spin–orbit coupling and by correlation, which are left out, so their figures are only a rough guide.", "Densities of states are of both spins, and are converged to about 5%, except beside narrow peaks and in dips. Those at the Fermi level are averaged over about 0.1 eV, so beside a steep edge they take in its tail.", "The rest of the states lies in shells that aren't named, such as most elements' outer s, or in no orbital, as between the atoms. Most metals' empty p shells aren't projected on, so their neighbours' counts and shares take in part of that weight.", "The empty d shell of Ca is projected on for the shares, and not for the counts.", "The d shells of Ca and U are wide enough to take in part of the neighbours' states, so their weight in the filled states and at the Fermi level can be too high.", "These states are calculated without spin–orbit coupling, which would split Se 4p.", "The remaining notes are on the crystal's structure and ground state.", "A partly filled 5f shell has several states in r²SCAN, and a calculation can end in one that is up to 0.1 eV per atom above the lowest, with another gap and another ranking of the magnetic orders. In our tests, r²SCAN's volumes for metals with moments on uranium ran from 4% too small to 7% too large.", "DFT can miss strong correlation in the 5f bands of uranium, so the real states at the Fermi level may be quite different.", "r²SCAN can give a metal moments that are too large, or that the real one lacks, and can choose the wrong order."], "caution": "The crystal's structure or ground state is in some doubt; see the notes after the results.", "values": {"filled_shells": {"Pd 4d": {"electrons_per_atom": 9.3, "centre_eV": -2.61, "lower_mark_eV": -4.6, "upper_mark_eV": -1.1}, "U 6d": {"electrons_per_atom": 2.4, "centre_eV": null, "lower_mark_eV": null, "upper_mark_eV": -1.4}, "U 5f": {"electrons_per_atom": 3.0, "centre_eV": -0.85, "lower_mark_eV": -2.8, "upper_mark_eV": -0.2}, "Se 4p": {"electrons_per_atom": 4.7, "centre_eV": -3.46, "lower_mark_eV": -5.0, "upper_mark_eV": -1.7}}, "states_at_the_fermi_level_per_eV_per_atom": 0.24, "mean_states_per_eV_per_atom_in_ranges_from_the_fermi_level": {"−1.5 to 0 eV": 0.64, "−0.3 to 0 eV": 0.36, "0 to 0.3 eV": 0.34, "0 to 1.5 eV": 0.6}, "shares_at_the_fermi_level_percent": {"U 5f": 54, "Se 4p": 17, "Pd 4d": 17, "U 6d": 6, "Ca 3d": 3, "the rest": 3}, "states_at_the_fermi_level_per_eV_per_atom_of_its_element": {"Ca 3d": 0.043, "Pd 4d": 0.25, "U 6d": 0.088, "U 5f": 0.79, "Se 4p": 0.083}}, "structure": {"cell": {"a": 7.807, "b": 4.053, "c": 9.755, "beta": 106.73}, "sites": [["Ca", "2e", 0.2531, 0.25, 0.2937], ["Pd", "2e", 0.1196, 0.25, 0.5565], ["U", "2e", 0.7, 0.25, 0.1771], ["Se", "2e", 0.0437, 0.25, 0.8179], ["Se", "2e", 0.5825, 0.25, 0.8628], ["Se", "2e", 0.6946, 0.25, 0.4634]], "relaxed_in": "r²SCAN", "starting_structure": "a calculated one from the Alexandria database"}, "ground_state": {"method": "r²SCAN", "program": "our DFT code", "energy_above_hull_meV_per_atom": 63, "magnetic_order": "ferromagnetic", "kind_of_order_is_decided_in_this_method": false}, "notes_on_the_results": {"notes": ["Part of U 6d lies far down, among the s bands, which pull its lower mark down to −13.0 eV, and can pull its centre too, which comes out at −4.52 eV, so neither is given as a value.", "Within 1.5 eV of the Fermi level the density of states, per eV and atom and averaged over about 0.1 eV, is highest (1.61) at the upper end of that range. Within 1.5 eV of the Fermi level it is lowest (0.13) at +0.60 eV.", "The remaining notes are on the crystal's structure and ground state.", "The ground state's moments on uranium are the spins alone, without the orbital moments that spin–orbit coupling brings. The real moments on uranium, and their order, may be quite different, and in many such metals they vanish.", "The magnetic order is undecided, since an order that lay near or below parallel spins in rougher runs has no final run on this structure.", "A distortion to a lower symmetry strains the crystal by up to 0.5% and shifts atoms by up to 0.03 Å, which is averaged out in the structure that is given."]}, "run_times": {"this_property": ["Our DFT code, r²SCAN single point with density of states, with its SCF unconverged, 4 runs (24 atoms, 504-point k-mesh for the density of states, spin-polarised): from 5.9 min (100 k-points) to 1.9 h (294 k-points) on 16 vCPUs, summing to 3.4 h.", "Our DFT code, r²SCAN single point with density of states, 2 runs (24 atoms, 100 k-points, 504-point k-mesh for the density of states, spin-polarised): 25 to 28 min each on 32 vCPUs (Intel Xeon).", "Our DFT code, r²SCAN single point with density of states, 2 runs (24 atoms, 294 k-points, 504-point k-mesh for the density of states, spin-polarised): 2.6 to 2.7 h each on 16 vCPUs (Intel Xeon).", "Our DFT code, r²SCAN single point with density of states, out of memory, 2 runs (24 atoms, 294 k-points, 504-point k-mesh for the density of states, spin-polarised): 2 s each on 32 vCPUs (AMD EPYC).", "Together these used 168 vCPU-hours.", "Of these, the runs added for the analysis of the shells (methods run: r²SCAN) used 81 vCPU-hours.", "Of these, the runs added for the analysis of the Fermi level (methods run: r²SCAN) used 87 vCPU-hours.", "A calculation may also rest on runs that weren't added for it."]}}